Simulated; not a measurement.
{"formula": "V3Te4", "space_group": "C2/m", "property": "phonon spectrum", "method": {"name": "harmonic phonons by finite displacements in r²SCAN", "program": "Our DFT code for the forces and phonopy 4.13 for the interpolation, with our own scripts for the force constants and sums", "known_error": "In our tests of r²SCAN, 11 of 136 crystals with a measured structure had an imaginary mode, and in 7 crystals whose lowest mode was at 20i to 73i cm⁻¹, VASP's lay within 9 cm⁻¹ of it."}, "notes": ["The force constants are from frozen waves at 14 distinct wavevectors, on a superlattice that is at least 15 Å across.", "The electrons are smeared by 0.15 eV, which weakens any anomaly that comes from the Fermi surface.", "The zone's boundary is listed only where a wave doubles the cell.", "The k-points can move a metal's low modes far: in our tests a denser mesh raised one by half in one metal, and made a large imaginary one real in another.", "The dispersion's lines are in the reciprocal axes of the conventional cell, and run from Γ up to the wave that doubles the primitive cell. A point with * is interpolated, which is least sure for the lowest branches, and can make a real mode imaginary.", "A negative frequency is an imaginary one.", "Wavevectors q are in the reciprocal axes of the conventional cell.", "The values leave out spin–orbit coupling.", "The remaining notes are on the crystal's structure and ground state.", "r²SCAN can give a metal moments that are too large, or that the real one lacks, and can choose the wrong order.", "r²SCAN's large moments on V made several metals' volumes over 5% too large in our tests."], "caution": "Some of these results are doubtful; see the notes after them.", "values": {"has_imaginary_modes": true, "most_imaginary_frequency_cm-1": -39, "most_imaginary_at": "q = (0, 0, 1/2)", "highest_frequency_cm-1": 229, "optical_frequencies_at_gamma_cm-1": [-24, 83, 95, 99, 111, 116, 127, 128, 134, 166, 171, 172, 174, 192, 204, 207, 217, 229], "frequencies_at_zone_boundary_cm-1": {"q = (0, 0, 1/2)": [-39, 46, 63, 66, 72, 86, 97, 98, 118, 122, 123, 138, 143, 166, 182, 188, 194, 200, 209, 218, 225], "q = (1, 0, 1/2)": [-19, 48, 49, 51, 83, 85, 101, 103, 112, 121, 122, 134, 173, 176, 181, 182, 184, 199, 201, 215, 224], "q = (1, 0, 0)": [28, 55, 65, 75, 78, 80, 88, 99, 108, 108, 108, 137, 141, 171, 183, 191, 191, 197, 203, 221, 224], "q = (1/2, 1/2, 0)": [31, 58, 66, 93, 96, 98, 98, 113, 120, 122, 122, 131, 160, 171, 178, 179, 186, 195, 210, 212, 215], "q = (1/2, 1/2, 1/2)": [51, 56, 77, 77, 94, 96, 99, 110, 114, 118, 126, 137, 162, 164, 172, 175, 187, 196, 209, 213, 223]}, "dispersion_cm-1": {"(ζ, 0, 0)": {"ζ = 0": [-24, 0, 0, 0, 83, 95, 99, 111, 116, 127, 128, 134, 166, 171, 172, 174, 192, 204, 207, 217, 229], "ζ = 1/4*": [-22, 18, 22, 24, 84, 94, 98, 109, 115, 122, 128, 133, 164, 166, 175, 178, 194, 203, 205, 218, 228], "ζ = 1/2": [-4, 36, 38, 47, 85, 93, 95, 101, 113, 115, 125, 131, 155, 168, 178, 184, 198, 199, 201, 219, 227], "ζ = 3/4*": [23, 50, 53, 65, 83, 89, 90, 96, 108, 110, 118, 134, 146, 170, 181, 188, 194, 198, 201, 220, 225], "ζ = 1": [28, 55, 65, 75, 78, 80, 88, 99, 108, 108, 108, 137, 141, 171, 183, 191, 191, 197, 203, 221, 224]}, "(0, ζ, 0)": {"ζ = 0": [-24, 0, 0, 0, 83, 95, 99, 111, 116, 127, 128, 134, 166, 171, 172, 174, 192, 204, 207, 217, 229], "ζ = 1/4*": [-32, 52, 69, 75, 88, 98, 108, 110, 116, 117, 121, 123, 164, 169, 176, 185, 186, 188, 208, 215, 216], "ζ = 1/2": [17, 57, 76, 87, 92, 99, 101, 114, 118, 122, 125, 129, 159, 172, 176, 178, 186, 195, 207, 214, 215], "ζ = 3/4*": [29, 54, 62, 82, 86, 96, 97, 101, 112, 117, 131, 137, 157, 171, 175, 186, 189, 192, 209, 216, 219], "ζ = 1": [28, 55, 65, 75, 78, 80, 88, 99, 108, 108, 108, 137, 141, 171, 183, 191, 191, 197, 203, 221, 224]}, "(0, 0, ζ)": {"ζ = 0": [-24, 0, 0, 0, 83, 95, 99, 111, 116, 127, 128, 134, 166, 171, 172, 174, 192, 204, 207, 217, 229], "ζ = 1/8*": [-34, 13, 29, 30, 83, 92, 98, 112, 117, 119, 131, 134, 166, 168, 175, 175, 195, 203, 206, 218, 227], "ζ = 1/4*": [-39, 26, 48, 54, 80, 86, 94, 109, 117, 117, 128, 135, 160, 166, 177, 181, 200, 200, 205, 220, 224], "ζ = 3/8*": [-40, 39, 60, 67, 75, 86, 89, 104, 118, 120, 124, 136, 150, 166, 180, 186, 196, 200, 207, 220, 224], "ζ = 1/2": [-39, 46, 63, 66, 72, 86, 97, 98, 118, 122, 123, 138, 143, 166, 182, 188, 194, 200, 209, 218, 225]}}, "density_of_states": {"bin_width_cm-1": 20, "percent_of_modes": [1, 2, 6, 8, 12, 15, 11, 2, 14, 13, 12, 3], "percent_imaginary": 1.5}, "mean_frequency_cm-1": null, "zero_point_energy_meV_per_atom": null, "vibrational_entropy_J_per_K_mol_atoms": null, "isochoric_heat_capacity_J_per_K_mol_atoms": null}, "structure": {"cell": {"a": 14.035, "b": 3.998, "c": 6.931, "beta": 118.02}, "sites": [["V", "2a", 0, 0, 0], ["V", "4i", 0.2571, 0, 0.2873], ["Te", "4i", 0.1134, 0, 0.4518], ["Te", "4i", 0.3647, 0, 0.0253]], "relaxed_in": "r²SCAN", "starting_structure": "a measured one from the Crystallography Open Database"}, "ground_state": {"method": "r²SCAN", "program": "our DFT code", "energy_above_hull_meV_per_atom": 0, "magnetic_order": "ferromagnetic", "kind_of_order_is_decided_in_this_method": false}, "notes_on_the_results": {"notes": ["The imaginary modes weren't calculated again with more k-points, although too few can make one where the bands are steep.", "There are imaginary modes at 6 of the 14 wavevectors that were calculated. The lowest calculated mode is 39i cm⁻¹ at q = (0, 0, 1/2). It has 55% of its kinetic energy on Te and 45% on V, and moves the atoms mostly along b. V moves furthest. So in r²SCAN the crystal would distort at 0 K, but that functional can invent such a mode in a magnetic metal. In our test it gave a stable ferromagnet (hcp Co) a mode of about 250i cm⁻¹ in two codes, where PBEsol has a real one at 266 cm⁻¹.", "The sums over the modes don't count as values, since they need every mode to be real. With every imaginary mode, which is 1.5% of all, taken as a real one of the same size, the sums over the zone give a mean frequency of 134 cm⁻¹, a zero-point energy of 24.8 meV per atom, and at 298 K an entropy of 39.4 and a heat capacity of 24.0 J/(K·mol of atoms).", "The forces are those of its calculated ferromagnetic order at 0 K.", "The remaining notes are on the crystal's structure and ground state.", "Its volume ends 10% larger and its cell's b ends 8% longer than in the measured structure from which it began, which is beyond the usual error.", "Learned potentials relaxed some other structures of this formula and put them higher, and DFT didn't calculate them, so one may still be lower.", "The magnetic order is undecided, since the lowest states are too close to rank with confidence."]}, "run_times": {"this_property": ["Our DFT code, r²SCAN single point, 135 runs (spin-polarised): from 25 s (7 atoms, 512 k-points) to 7.3 min (28 atoms, 128 k-points) on 16 vCPUs, summing to 6.9 h.", "phonopy, phonon spectrum and thermal properties from given force constants (7 atoms): 2 s on 4 vCPUs (AMD EPYC).", "phonopy, phonon density of states from given force constants (7 atoms): 2 s on 4 vCPUs (AMD EPYC).", "phonopy, phonon dispersion from given force constants (7 atoms): 1 s on 4 vCPUs (AMD EPYC).", "Together these used 111 vCPU-hours."]}}